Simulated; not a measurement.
{"material": "ScGa₃ on ZnO(0001)", "family": "contacts to zinc oxide and gallium oxide", "design": {"semiconductor": "ZnO", "face": "(0001)", "contact": "ScGa3"}, "name": "ScGa₃ on ZnO(0001)", "semiconductor": "ZnO", "semiconductor_face": "(0001)", "contact": "ScGa3", "contact_structure": "relaxed from COD 1523115", "contact_space_group": "Pm-3m", "spin": "none, so any magnetic order is left out", "terminating_element": null, "segregated_element": null, "method": "Periodic cells of alternating semiconductor and contact, each with two interfaces and its own orientation of the contact, which takes the strain. The learned potential PET-MAD chose each cell's endings and arrangement. Our DFT code then relaxed all but the semiconductor's middle in r²SCAN (PAW, 480 eV). A barrier joins r²SCAN's Fermi level to the bulk's HSE06 band edges through the electrostatic potential in that middle, with spin–orbit coupling in the valence edge. It is the named face's, and the interface energy is the mean of that face's and the opposite one's. The interface energy is against the bulk semiconductor and the strained contact, whose strain energy is the learned potential's, at the chemical potentials given, which are in the middle of any range that is left free, and against the pure element for any added atoms. That with no reservoir has each cell at the potentials that favour it least, of those that the two crystals allow. A relaxation has settled once its forces are under 0.12 eV/Å and the next step promises under 0.03 eV, or once they are under 0.35 eV/Å and two steps have gained under 0.03 eV.", "check_against_measurements": {"summary": "This method failed its comparison with measurements on such contacts. Against published electron barriers of 28 contacts on ZnO and β-Ga₂O₃, it was 0.57 eV off (root mean square), and 0.28 eV too low on average. The difference between two contacts was 0.75 eV off, which is worse than the 0.25 eV of predicting none, as it makes barriers vary with the metal far more than measured ones do. Compounds and interface energies are unchecked. That comparison came before the search was made to favour stoichiometric faces, and a rerun of most of its cases was still worse than predicting none. The calculated gaps of ZnO and β-Ga₂O₃ are only 2.50 and 4.19 eV, against a measured 3.35 (as quoted in Allen's thesis, University of Canterbury, 2008) and 4.88 (as quoted by Mock et al., Physical Review B 96, 245205, 2017), so hole barriers are probably too low. So these values are this method's, and aren't known to be a real contact's.", "properties": {}}, "notes": ["on this polar face the barrier is rough, as the potential's slope in the semiconductor's middle is followed in a straight line to the face", "every interface is clean and at 0 K; the search lets the outer 3 to 4 Å of each crystal mix, which for a reactive metal can take up most or all of the contact, as that may be only 11 Å thick", "the search is short and can miss the lowest arrangement, and the barriers have no image lowering or band bending", "the k-mesh is shifted to leave out the zone's centre, so states at a band's very edge aren't sampled; a negative barrier means that the Fermi level lies in the band, and its size is rough", "VASP supplied the band edges' small steps from the k-mesh to the true extrema, and the spin–orbit shift", "in choosing the cells, any more or less O than a stoichiometric face has was priced at whichever end of the semiconductor's range of chemical potentials favours it least", "the search could add or remove outer atoms, so the element that meets the contact needn't be the one that usually ends this face"], "caution": "Some of these results are doubtful; see the notes after them.", "electron_barrier_eV": -0.67, "hole_barrier_eV": 3.17, "hse06_band_gap_eV": 2.5, "interface_energy_J_per_m2": -4.25, "interface_energy_with_no_reservoir_J_per_m2": -0.99, "values_are": "means over the cells", "cells_without_a_result": 0, "barrier_standard_error_eV": 0.27, "barrier_standard_error_is": "from the 0.27 eV by which such a contact's cells usually scatter", "chemical_potentials_against_the_elements_eV": {"Zn": -1.64, "O": -1.64, "Sc": -1.04, "Ga": -0.35}, "cells": [{"contact_face": "(111)", "contact_strains_percent": [-2.6, -2.6], "area_angstrom2": 27.3, "formula": "Ga14O28Sc9Zn24", "electron_barrier_eV": -0.67, "hole_barrier_eV": 3.17, "interface_energy_J_per_m2": -4.25, "rough_electron_barrier_at_the_opposite_face_eV": -0.34, "depth_of_the_deepest_atom_whose_bonding_differs_from_the_bulks_angstrom": 5.3, "k_mesh": [6, 6, 1], "largest_force_eV_per_angstrom": 0.072, "relaxation_settled": true, "thickest_mixed_layer_angstrom": 1.8, "contact_atoms": 23, "contact_atoms_over_3.6_angstrom_from_the_semiconductors": 14, "structure_from_the_learned_potential": {"lattice_angstrom": [[0.0, 5.61, 0.0], [-4.858, -2.805, 0.0], [-1.799, -1.143, 39.016]], "species": ["Ga", "Ga", "Ga", "Sc", "Ga", "O", "Sc", "Sc", "O", "O", "O", "Zn", "Zn", "Zn", "O", "O", "O", "Zn", "Zn", "Zn", "O", "O", "O", "Zn", "Zn", "Zn", "O", "O", "O", "Zn", "Zn", "Zn", "O", "O", "O", "Zn", "Zn", "Zn", "O", "O", "O", "Zn", "Zn", "Zn", "O", "O", "O", "Zn", "Zn", "Zn", "Zn", "Zn", "Zn", "O", "O", "O", "Sc", "Sc", "O", "Sc", "O", "O", "Sc", "Ga", "Ga", "Ga", "Ga", "Ga", "Ga", "Sc", "Ga", "Ga", "Ga", "Sc", "Ga"], "cartesian_positions_angstrom": [[-2.169, 1.835, -16.447], [0.095, 3.154, -16.397], [-2.191, -1.142, -16.351], [-4.657, -2.464, -15.648], [-3.001, 0.448, -14.55], [-4.494, -2.513, -13.711], [-4.753, 1.525, -12.439], [-3.442, -1.38, -12.392], [-1.652, 4.115, -11.691], [-4.098, 0.039, -11.185], [-4.12, 2.82, -11.053], [-1.602, -0.366, -10.091], [-0.423, 1.791, -10.054], [-2.867, 1.728, -10.05], [-1.614, 4.654, -8.241], [-4.84, -0.93, -8.147], [-3.258, 1.866, -8.131], [-4.86, 2.799, -7.501], [-3.232, -0.016, -7.497], [-1.622, 2.814, -7.501], [-3.234, -0.003, -5.543], [-0.006, -0.0, -5.545], [-1.62, 2.81, -5.549], [-0.001, 1.87, -4.898], [-1.619, 4.674, -4.89], [-3.241, 1.869, -4.9], [0.0, 1.87, -2.929], [-1.619, 4.675, -2.929], [-3.239, 1.87, -2.929], [-3.239, 0.0, -2.296], [0.0, 0.0, -2.296], [-1.619, 2.805, -2.296], [-3.239, 0.0, -0.316], [0.0, 0.0, -0.316], [-1.619, 2.805, -0.316], [0.0, 1.87, 0.316], [-1.619, 4.675, 0.316], [-3.239, 1.87, 0.316], [0.0, 1.87, 2.296], [-1.619, 4.675, 2.296], [-3.239, 1.87, 2.296], [-3.239, 0.0, 2.929], [0.0, 0.0, 2.929], [-1.619, 2.805, 2.929], [-3.233, -0.028, 4.952], [-0.008, 0.001, 4.928], [-1.624, 2.84, 4.921], [-0.027, 1.849, 5.683], [-1.598, 4.678, 5.692], [-3.227, 1.864, 5.316], [-0.361, 3.071, 7.784], [-0.57, 0.395, 7.852], [-2.618, -1.202, 8.058], [-3.54, 2.716, 8.314], [-3.812, -0.014, 9.228], [-1.161, 0.738, 9.863], [-2.924, 1.78, 9.931], [-4.7, -0.787, 10.843], [-1.482, 3.23, 10.556], [-1.34, -0.642, 11.4], [-4.216, 2.826, 11.553], [-3.059, 0.337, 11.747], [-3.445, 1.758, 13.128], [-0.932, 3.051, 13.927], [-3.288, -1.307, 14.884], [-4.764, -3.608, 15.569], [-2.089, 1.166, 15.481], [-0.832, 0.672, 17.64], [-3.236, -0.753, 17.499], [-3.287, 2.047, 18.1], [-0.918, 3.457, 17.586], [-2.413, -2.149, 20.434], [-4.924, -3.587, 20.44], [-4.841, -0.769, 19.98], [-2.377, 0.566, 20.386]]}, "structure_relaxed_in_r2scan": {"lattice_angstrom": [[0.0, 5.61, 0.0], [-4.858, -2.805, 0.0], [-1.79, -1.133, 38.904]], "species": ["Ga", "Ga", "Ga", "Sc", "Ga", "O", "Sc", "Sc", "O", "O", "O", "Zn", "Zn", "Zn", "O", "O", "O", "Zn", "Zn", "Zn", "O", "O", "O", "Zn", "Zn", "Zn", "O", "O", "O", "Zn", "Zn", "Zn", "O", "O", "O", "Zn", "Zn", "Zn", "O", "O", "O", "Zn", "Zn", "Zn", "O", "O", "O", "Zn", "Zn", "Zn", "Zn", "Zn", "Zn", "O", "O", "O", "Sc", "Sc", "O", "Sc", "O", "O", "Sc", "Ga", "Ga", "Ga", "Ga", "Ga", "Ga", "Sc", "Ga", "Ga", "Ga", "Sc", "Ga"], "cartesian_positions_angstrom": [[-2.148, 1.89, -16.381], [0.147, 3.193, -16.369], [-2.179, -1.101, -16.295], [-4.644, -2.423, -15.633], [-2.962, 0.497, -14.499], [-4.516, -2.483, -13.671], [-4.763, 1.545, -12.448], [-3.453, -1.347, -12.392], [-1.666, 4.092, -11.676], [-4.086, 0.075, -11.127], [-4.167, 2.849, -11.001], [-1.57, -0.4, -10.103], [-0.414, 1.759, -10.074], [-2.905, 1.677, -10.089], [-1.611, 4.647, -8.247], [-4.842, -0.941, -8.149], [-3.262, 1.852, -8.141], [-4.857, 2.792, -7.506], [-3.232, -0.021, -7.509], [-1.626, 2.792, -7.523], [-3.234, -0.009, -5.551], [-0.006, -0.006, -5.549], [-1.621, 2.805, -5.562], [-0.003, 1.868, -4.901], [-1.62, 4.668, -4.892], [-3.239, 1.865, -4.902], [0.0, 1.87, -2.929], [-1.619, 4.675, -2.929], [-3.239, 1.87, -2.929], [-3.239, 0.0, -2.296], [0.0, 0.0, -2.296], [-1.619, 2.805, -2.296], [-3.239, 0.0, -0.316], [0.0, 0.0, -0.316], [-1.619, 2.805, -0.316], [0.0, 1.87, 0.316], [-1.619, 4.675, 0.316], [-3.239, 1.87, 0.316], [0.0, 1.87, 2.296], [-1.619, 4.675, 2.296], [-3.239, 1.87, 2.296], [-3.239, 0.0, 2.929], [0.0, 0.0, 2.929], [-1.619, 2.805, 2.929], [-3.275, -0.014, 4.955], [-0.02, 0.004, 4.928], [-1.667, 2.846, 4.912], [-0.08, 1.861, 5.686], [-1.628, 4.695, 5.661], [-3.252, 1.868, 5.446], [-0.306, 3.056, 7.826], [-0.553, 0.37, 7.838], [-2.574, -1.237, 8.04], [-3.514, 2.653, 8.154], [-3.751, -0.064, 9.178], [-1.122, 0.747, 9.773], [-2.89, 1.783, 9.859], [-4.673, -0.776, 10.845], [-1.43, 3.29, 10.266], [-1.302, -0.667, 11.3], [-4.154, 2.812, 11.415], [-3.015, 0.325, 11.656], [-3.438, 1.75, 13.036], [-0.962, 3.054, 13.77], [-3.256, -1.431, 14.824], [-4.81, -3.619, 15.467], [-2.17, 1.019, 15.419], [-0.793, 0.758, 17.542], [-3.215, -0.719, 17.468], [-3.256, 2.102, 18.055], [-0.858, 3.522, 17.628], [-2.394, -2.114, 20.416], [-4.91, -3.573, 20.374], [-4.817, -0.759, 19.924], [-2.359, 0.588, 20.341]]}}], "notes_on_the_results": {"notes": ["in cell 1 one or more of the contact's atoms have at least four O neighbours, as in their oxide, which the mixed layer's thickness can miss; the barrier is that of this reacted interface", "in cell 1 the two interfaces together hold much more O than the semiconductor's formula gives, as the search could add and remove atoms; a real contact with less O to draw on could have another barrier", "at electron barriers under 0.37 eV the Fermi level is inside r²SCAN's own conduction band, whose electrons may hold the barrier up", "in its cell the two crystals have mixed, so the interface isn't abrupt: the barrier there is that of the mixed layer found, and not of the contact's own crystal and face, and the interface energy includes the heat of that reaction, as far as this thin cell and short search let it go", "the search could add or remove atoms at the chemical potentials given, as if from a reservoir, and the interface energy includes what that gained; had the two crystals been their only source, with pure elements left over, the same cells would give −0.99 J/m², or less if those elements reacted in turn"]}, "run_times": ["structure search with the learned potential PET-MAD, 2 runs (75 to 128 atoms): 341 to 654 s each on 16 vCPUs (AMD EPYC, Intel Xeon).", "r²SCAN relaxation in our DFT code (75 atoms): 114 s on 16 vCPUs (AMD EPYC).", "r²SCAN single point in our DFT code (75 atoms): 169 s on 16 vCPUs (AMD EPYC)."]}